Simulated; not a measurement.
{"formula": "Cu2Mg(PO4)2", "space_group": "P1", "property": "orbital make-up of the electronic states", "method": {"name": "r²SCAN+U (U = 3 eV on Cu), with Löwdin's projections of the states", "program": "our DFT code", "known_error": "In our tests on eleven compounds of Cr to Ni, VASP's U, which acts on other orbitals than our DFT code's, gave the d states 1 to 9 points more of the valence edge, in one made the lowest empty state another band's, and moved the d states' centre up by up to 0.4 eV and the anion's p down by up to 0.6 in the five where those were compared, while another choice of orbitals often changes a share by 10 to 60% of itself."}, "notes": ["Our DFT code projects the states on free atoms' orbitals, made orthogonal by Löwdin's method, and our own script averages over energy, so counts and shares are approximate.", "A shell's centre is the mean energy of the middle 80% of its filled states, over all its element's atoms, and its marks are the means around their 10% and 90% points. Its count includes its share of the bonds, so a formally empty shell has one too.", "What a shell has below the lowest energy that is counted, as in the 2s bands of N, O and F, is left out, so its count can be short.", "Energies are from the valence-band top, and states are counted down to −12 eV. A shell may have gaps between its marks, so its centre is a mean and needn't be a level. Weight in a distant band can pull a mark far out, and the centre too.", "The U lowers the filled states of the shell that it acts on and raises the empty ones, so these figures depend on its size.", "The shares of the highest filled and the lowest empty state are means over any states that are degenerate with them. Those within 0.3 eV can differ, since a flatter band nearby can outweigh that state.", "The rest of the states lies in shells that aren't named, such as most elements' outer s, or in no orbital, as between the atoms. Most metals' empty p shells aren't projected on, so their neighbours' counts and shares take in part of that weight.", "The remaining notes are on the crystal's structure and ground state.", "In our tests on ten oxides and oxychlorides of divalent Cu, the gap in r²SCAN with a U missed measured ones by 0.4 eV on average, and was from 1.0 too narrow to 0.4 too wide.", "r²SCAN+U can choose the wrong magnetic order, or give one to a crystal that really has none."], "caution": "The crystal's structure or ground state is in some doubt; see the notes after the results.", "values": {"filled_shells": {"Cu 3d": {"electrons_per_atom": 9.2, "centre_eV": -3.44, "lower_mark_eV": -5.7, "upper_mark_eV": -1.5}, "P 3p": {"electrons_per_atom": 1.0, "centre_eV": -5.49, "lower_mark_eV": -6.9, "upper_mark_eV": -2.6}, "O 2p": {"electrons_per_atom": 5.1, "centre_eV": -3.28, "lower_mark_eV": -6.9, "upper_mark_eV": -0.8}}, "shares_within_0.3_eV_of_the_valence_band_top_percent": {"O 2p": 74, "Cu 3d": 24, "the rest": 2}, "shares_within_0.3_eV_of_the_conduction_band_bottom_percent": {"Cu 3d": 70, "O 2p": 23, "P 3p": 1, "the rest": 5}, "shares_of_the_highest_filled_state_percent": {"O 2p": 75, "Cu 3d": 23, "the rest": 2}, "shares_of_the_lowest_empty_state_percent": {"Cu 3d": 74, "O 2p": 20, "P 3p": 1, "the rest": 5}}, "structure": {"cell": {"a": 4.847, "b": 5.269, "c": 6.296, "alpha": 71.87, "beta": 87.07, "gamma": 68.68}, "sites": [["Cu", "1a", 0, 0, 0], ["Cu", "1a", 0.2823, 0.2273, 0.3097], ["Mg", "1a", 0.5661, 0.4753, 0.622], ["P", "1a", 0.6423, 0.5784, 0.0908], ["P", "1a", 0.9233, 0.8716, 0.5384], ["O", "1a", 0.0469, 0.0015, 0.3123], ["O", "1a", 0.132, 0.5687, 0.6522], ["O", "1a", 0.4336, 0.8825, 0.9731], ["O", "1a", 0.5182, 0.449, 0.3139], ["O", "1a", 0.6139, 0.87, 0.4871], ["O", "1a", 0.67, 0.382, 0.9461], ["O", "1a", 0.8935, 0.0722, 0.6808], ["O", "1a", 0.9507, 0.579, 0.1435]], "relaxed_in": "r²SCAN+U (U = 3 eV on Cu)", "starting_structure": "a calculated one from the Materials Project"}, "ground_state": {"method": "r²SCAN+U", "program": "our DFT code", "energy_above_hull_meV_per_atom": 0, "magnetic_order": "antiferromagnetic"}, "notes_on_the_results": {"notes": ["The remaining notes are on the crystal's structure and ground state.", "The electrons with a U may settle in several states, and this is the lowest that a search found in this cell."]}, "run_times": {"this_property": ["Our DFT code, r²SCAN+U single point with density of states (26 atoms, 90 k-points, 720-point k-mesh for the density of states, spin-polarised): 5.8 min on 16 vCPUs (AMD EPYC)."]}}